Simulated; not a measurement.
{"formula": "Ho4Rh7Ge6", "space_group": "Im-3m", "property": "plasma frequency and Fermi velocity", "method": {"name": "r²SCAN", "program": "Our DFT code and BoltzTraP2 26.3.1", "known_error": "In our tests on 28 metals, its plasma frequencies missed the measured ones by 13% in the median and were mostly too high, most of all in the magnets Fe and FeSn, at 1.7 and 2.6 times the measured."}, "notes": ["BoltzTraP2 interpolated the bands from 195 irreducible k-points. The sums over the Fermi surface are at 300 K, without spin–orbit coupling. The plasma frequency is Drude's, unscreened. All electrons are taken to have one mean free path λ, which isn't calculated. Correlations that make electrons heavier are left out.", "The remaining notes are on the crystal's structure and ground state.", "Ho is calculated as trivalent, with its 4f electrons held in the core, so their moment and levels are left out. Its PAW file is pslibrary's, regenerated with an added f projector that was set by agreement with VASP."], "values": {"plasma_frequency_eV": 2.8, "rms_fermi_velocity_1e5_m_per_s": 3.12, "resistivity_times_mean_free_path_1e-16_ohm_m2": 21.4}, "structure": {"cell": {"a": 8.318}, "sites": [["Ho", "8c", 0.25, 0.25, 0.25], ["Rh", "2a", 0, 0, 0], ["Rh", "12d", 0.25, 0, 0.5], ["Ge", "12e", 0.3217, 0, 0]], "relaxed_in": "r²SCAN", "starting_structure": "a calculated one from the Open Quantum Materials Database"}, "ground_state": {"method": "r²SCAN", "program": "our DFT code", "energy_above_hull_meV_per_atom": 0, "magnetic_order_without_4f_moments": "none"}, "notes_on_the_results": {"notes": ["On their own k-mesh, these sums have 0.52 states per eV and atom at the Fermi level."]}, "run_times": {"this_property": ["Our DFT code, r²SCAN single point with band energies (17 atoms, 6×6×6 k-mesh, bands at 20 k-points): 20 s on 4 vCPUs (AMD EPYC).", "Our DFT code, r²SCAN single point with band energies, 6 runs (17 atoms, 6×6×6 k-mesh): from 6 s (bands at 35 k-points) to 60 s (bands at 320 k-points) on 16 vCPUs (AMD EPYC), summing to 3.1 min.", "BoltzTraP2, band interpolation and Boltzmann transport, 4 runs (17 atoms, 7 bands): from 3 s (20 irreducible k-points) to 4 s (195 irreducible k-points) on 4 vCPUs (AMD EPYC), summing to 13 s.", "Together these used 53 vCPU-minutes."]}}